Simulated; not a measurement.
{"formula": "Sr2NiRhO6", "space_group": "Fm-3m", "property": "magnetic ground state among collinear orders", "method": {"name": "r²SCAN+U (U = 2.4 eV on Ni)", "program": "dft", "known_error": "On oxides and halides with a U in our tests, it told rightly whether a magnet has a net moment or is an antiferromagnet in 158 of 184, missed measured ordered moments by 0.3 μB on average, and gave an order to 10 of 11 that really have none. Its competing phases and elements may have used any of our builds. Put on one zero, their energies agreed within 0.13 meV per atom in nine of ten, but about one magnetic run in fifty ended in another state."}, "notes": ["The moments are spins alone, and a site's is that within a sphere whose radius is about 0.4 of its atom's shortest bond. That holds only a third to three quarters of a 4d or 5d ion's spin."], "caution": "Some of these results are doubtful; see the notes after them.", "values": {"magnetic_order": "antiferromagnetic", "kind_of_order_is_decided_in_this_method": true, "net_moment_μB_per_formula_unit": 0.0, "site_moments_μB": {"Ni": [1.7, -1.7], "Rh": [1.28, -1.28], "O": [0.23, -0.23, 0.17, -0.17]}, "list_of_orders": [{"order": "the ground state's order (spins opposed in 1/6 of the Ni–Rh pairs at 3.92 Å and 1/3 of the Ni–Ni pairs at 5.54 Å)", "energy_meV_per_magnetic_atom": -2.3}, {"order": "parallel spins", "energy_meV_per_magnetic_atom": 0}, {"order": "spins opposed in half of the Ni–Rh pairs at 3.92 Å and half of the Ni–Ni pairs at 5.54 Å", "energy_meV_per_magnetic_atom": 12.8}, {"order": "Ni opposed to Rh (spins opposed in all of the Ni–Rh pairs at 3.92 Å and none of the Ni–Ni pairs at 5.54 Å)", "energy_meV_per_magnetic_atom": 113}]}, "structure": {"cell": {"a": 7.834}, "sites": [["Sr", "8c", 0.25, 0.25, 0.25], ["Ni", "4a", 0, 0, 0], ["Rh", "4b", 0.5, 0.5, 0.5], ["O", "24e", 0.2555, 0, 0]], "relaxed_in": "r²SCAN+U (U = 2.4 eV on Ni)", "starting_structure": "a calculated one from the Open Quantum Materials Database"}, "ground_state": {"method": "r²SCAN+U", "program": "dft", "energy_above_hull_meV_per_atom": 6}, "notes_on_the_results": {"notes": ["By their coarse meshes of k-points, the list's energies can be several meV off.", "Spins are opposed in 1/6 of the Ni–Rh pairs at 3.92 Å and in 1/3 of the Ni–Ni pairs at 5.54 Å. The spins form (100) layers 3.9 Å apart, two up and two down. The pairs that O bridges at over 140° are Ni–O–Rh at 3.92 Å (180°), 1/6 opposed.", "This is the lowest state found from nine collinear starts. The list's distances and energies, per Ni or Rh atom, are from rougher runs with fewer k-points, on the structure relaxed from parallel spins. With the two compared states relaxed and with the full k-points, this state lies 3.4 meV per Ni or Rh atom below parallel spins. The list leaves out further states, from +17.4 up. In the list, the state at +113 is a metal.", "In its magnetic order, a distortion strains the crystal by up to 0.3% and shifts atoms by up to 0.01 Å, which is averaged out in the structure that is given. Before that averaging, Ni has 6 O (1 at 1.99, 4 at 2.00 and 1 at 2.02 Å).", "The electrons with a U may settle in several states, and this is the lowest that a search found in this cell.", "The crystal has moments on Rh, which has no U, and in our tests on such compounds the gap in r²SCAN+U was typically a third of HSE06's.", "The ground state leaves out spin–orbit coupling, which is strong on Rh, and can change or remove the moments, and with them the order and any gap."]}}